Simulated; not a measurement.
{"formula": "TaAsO4", "space_group": "Pc", "property": "Bader charges", "method": {"name": "r²SCAN, with Bader's analysis of the density", "program": "our DFT code", "known_error": "In our tests on over 100 crystals, our DFT code's and VASP's mean charges of an element differed by 0.01 e in the median, and by about 0.3 e at most, in perchlorates, where our DFT code's match a calculation with all the electrons."}, "notes": ["Sites are numbered by element in the order of the structure's list, and are given only where an element's atoms differ by 0.05 e or more.", "A Bader charge is not an oxidation state: in a salt it's usually smaller, and in an alloy it also counts how the atoms share the space.", "Our own script averages the atoms' charges, and gives any maximum of the density on a bond between two like atoms of a non-metal or metalloid to those atoms.", "The values leave out spin–orbit coupling.", "The remaining notes are on the crystal's structure and ground state.", "In a wide-gap oxide of Ti, V, Nb, Ta, Mo or W, the gap in r²SCAN is typically 0 to 15% below the measured edge of absorption, by our tests."], "values": {"mean_charges_e": {"Ta": 3.01, "As": 1.9, "O": -1.23}, "charges_of_unlike_sites_e": {"O1": -1.29, "O2": -1.22, "O3": -1.2, "O4": -1.19}, "mean_basin_volumes_Å3": {"Ta": 9.5, "As": 13.3, "O": 13.7}}, "structure": {"cell": {"a": 5.088, "b": 5.487, "c": 5.664, "beta": 101.32}, "sites": [["Ta", "2a", 0, 0.1617, 0], ["As", "2a", 0.4491, 0.3128, 0.5868], ["O", "2a", 0.238, 0.1119, 0.7232], ["O", "2a", 0.2455, 0.4212, 0.109], ["O", "2a", 0.7094, 0.3632, 0.85], ["O", "2a", 0.8493, 0.1043, 0.2781]], "relaxed_in": "r²SCAN", "starting_structure": "a calculated one from the Materials Project"}, "ground_state": {"method": "r²SCAN", "program": "our DFT code", "energy_above_hull_meV_per_atom": 59, "magnetic_order": "none"}, "notes_on_the_results": {"notes": ["The remaining notes are on the crystal's structure and ground state.", "Another structure of this formula, one built by analogy with a form of BiTaO₄, in space group P-1, lies 35 meV per atom below the crystal."]}, "run_times": {"this_property": ["Our DFT code, r²SCAN single point with Bader charges (12 atoms, 280 k-points): 45 s on 4 vCPUs (Intel Xeon)."]}}